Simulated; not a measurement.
{"formula": "Zn2AlO2N", "space_group": "Cmc2_1", "property": "Pockels effect", "method": {"name": "r²SCAN perturbation theory for χ⁽²⁾, the Raman tensors, the Born charges and the vibrations at Γ, in a clamped cell at 0 K and at low optical frequency", "program": "The DFT code, with our own scripts for combining those by Veithen, Gonze and Ghosez's formula", "known_error": "In our tests on ten bulk crystals with gaps over 1.5 eV in r²SCAN, a main entry was typically 16% from the measured one and 0.6 to 1.3 times it, but three or four times off against films of AlN and GaN, and other entries were rougher."}, "notes": ["r is in Voigt's notation, with x, y and z along a, b and c. Symmetry gives the entries that aren't listed, and all change sign in the inverted crystal.", "Each largest value is over all polarisations of the light and directions of the field. The field's sense, which isn't given, is the one that makes r positive, and its parts' signs follow that.", "A field E changes the refractive index n by −n³rE/2.", "r²SCAN can make the gap of an oxide of Zn far too narrow and the electrons' response too large, as in our tests it made ZnO's d₃₃ three times what Zu et al. (arXiv:2304.14532) measured.", "The remaining notes are on the crystal's structure and ground state.", "The gap of an oxide of Zn, Cd, In or tetravalent Sn in r²SCAN is often half the real one."], "structure": {"cell": {"a": 9.463, "b": 5.531, "c": 5.169}, "sites": [["Zn", "8b", 0.1594, 0.1751, 0], ["Al", "4a", 0, 0.3406, 0.4963], ["O", "8b", 0.1551, 0.1761, 0.6045], ["N", "4a", 0, 0.3548, 0.1405]], "relaxed_in": "r²SCAN", "starting_structure": "a calculated one from the Alexandria database"}, "values": {"largest_r_pm_per_V": 1.64, "largest_n3r_pm_per_V": 14.0, "largest_n3r_over_the_permittivity_along_the_field_pm_per_V": 1.38, "of_the_largest_r": {"light_polarised": "along c", "field": "along c", "electrons_part_pm_per_V": 1.31, "ions_part_pm_per_V": 0.32, "clamped_permittivity_along_the_field": 10.1, "vibrations_that_give_most": [{"frequency_cm-1": 248, "part_pm_per_V": -0.55, "kinetic_energy": "44% on Zn, 30% on Al, 14% on O and 13% on N"}, {"frequency_cm-1": 403, "part_pm_per_V": 0.34, "kinetic_energy": "70% on O and 23% on Al"}, {"frequency_cm-1": 782, "part_pm_per_V": 0.27, "kinetic_energy": "74% on N and 25% on Al"}]}, "r_pm_per_V": {"r33": -1.64, "r13": 1.19, "r51": 0.72, "r23": 0.45, "r42": 0.22}, "electrons_parts_pm_per_V": {"r33": -1.31, "r13": 0.36, "r51": 0.36, "r23": -0.07, "r42": -0.07}, "ions_parts_pm_per_V": {"r33": -0.32, "r13": 0.82, "r51": 0.36, "r23": 0.52, "r42": 0.28}, "refractive_indices_for_light_polarised": {"along a": 2.025, "along b": 2.025, "along c": 2.043}}, "ground_state": {"method": "r²SCAN", "program": "dft", "energy_above_hull_meV_per_atom": 10, "magnetic_order": "none"}, "notes_on_the_results": {"notes": ["The electrons' response keeps r²SCAN's own gap, which is about 2.3 eV on its k-mesh, though a mesh can miss the band edges. The cell is clamped, as above its acoustic resonances, so the part that a piezoelectric strain adds is left out.", "The product n³r is largest for about the same light and field as r.", "The ratio of n³r to the clamped permittivity along the field is largest for about the same light and field as r."]}, "run_times": {"this_property": ["r²SCAN DFPT Raman tensors and χ⁽²⁾ with their ground state (12 atoms, 5×5×5 k-mesh, 8×8×8 k-mesh for the density and further k-points of its own for the field's response): 1.7 min on 16 vCPUs (AMD EPYC).", "r²SCAN DFPT Γ-point phonons, permittivity and Born charges with their ground state (12 atoms, 120 k-points, further k-points of its own for the field's response): 38 s on 16 vCPUs (AMD EPYC).", "Together these used 37 vCPU-minutes."]}}